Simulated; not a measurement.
{"formula": "C5H7N3O2S", "space_group": "P2_1/c", "property": "relaxed structure and formation energy", "method": {"name": "r²SCAN+rVV10", "program": "dft", "known_error": "On molecular and organic crystals with hydrogen in our tests, none with a Hubbard U, it put 14 formation energies 0.1 eV per atom below their measured enthalpies, and made volumes 5% too small, on average. Its competing phases and elements may have used any of our builds. Put on one zero, their energies agreed within 0.13 meV per atom in nine of ten, but about one magnetic run in fifty ended in another state."}, "notes": ["The hull is built from a list of measured and predicted phases of these elements, in the same method. Most of those were relaxed by a learned potential and then loosely by DFT, which in a few left the potential's cell as it was.", "The formation energy leaves out zero-point energy, which matters with so much hydrogen, and in our tests those of compounds rich in N–H bonds lay 0.06 to 0.19 eV per atom below their measured enthalpies.", "The cohesive energy is relative to free atoms, and not to free molecules.", "An organic compound can lie far above the hull and still keep, since its bonds change only over high barriers.", "The groups are judged by their atoms' distances, and leave out bonds to metals.", "A label such as C1 counts that element's sites, in the structure's order.", "The formation energy is relative to graphite, H₂ molecules, O₂ molecules, N₂ molecules and orthorhombic S₈.", "Our list of phases has no other structure of this formula, so none was compared.", "In a crystal of molecules, the gap in r²SCAN+rVV10 was typically 35 to 45% narrower than by G₀W₀ in our tests."], "structure": {"cell": {"a": 5.137, "b": 8.934, "c": 15.578, "beta": 100.07}, "sites": [["C", "4e", -0.0052, 0.1589, 0.1923], ["C", "4e", 0.1306, 0.7384, 0.5999], ["C", "4e", 0.1606, 0.611, 0.2383], ["C", "4e", 0.1755, 0.0861, 0.3968], ["C", "4e", 0.3588, 0.6392, 0.6278], ["H", "4e", 0.0416, 0.6512, 0.4325], ["H", "4e", 0.1813, 0.4891, 0.24], ["H", "4e", 0.3263, 0.5698, 0.6827], ["H", "4e", 0.346, 0.1282, 0.5281], ["H", "4e", 0.3588, 0.6589, 0.254], ["H", "4e", 0.3889, 0.5676, 0.5739], ["H", "4e", 0.5376, 0.704, 0.6507], ["O", "4e", 0.1172, 0.6028, 0.3836], ["O", "4e", 0.1926, 0.236, 0.2045], ["N", "4e", 0.0185, 0.2376, 0.9773], ["N", "4e", 0.0414, 0.6553, 0.1513], ["N", "4e", 0.2044, 0.1544, 0.4745], ["S", "4e", 0.3615, 0.5477, 0.8626]], "relaxed_in": "r²SCAN+rVV10", "before_relaxation": {"source": "a measured one from the Crystallography Open Database", "space_group": "P2_1/c", "cell": {"a": 5.171, "b": 9.482, "c": 15.698, "beta": 99.72}, "sites": [["C", "4e", 0.0009, 0.1638, 0.1958], ["C", "4e", 0.1184, 0.7476, 0.5981], ["C", "4e", 0.152, 0.6114, 0.2371], ["C", "4e", 0.1783, 0.0834, 0.3971], ["C", "4e", 0.3424, 0.6513, 0.6252], ["H", "4e", 0.0353, 0.6483, 0.4185], ["H", "4e", 0.1644, 0.5095, 0.2407], ["H", "4e", 0.3047, 0.5911, 0.6708], ["H", "4e", 0.3275, 0.1241, 0.5169], ["H", "4e", 0.3287, 0.6492, 0.2495], ["H", "4e", 0.3706, 0.5947, 0.5769], ["H", "4e", 0.4972, 0.7056, 0.6456], ["O", "4e", 0.1093, 0.6145, 0.381], ["O", "4e", 0.1913, 0.2383, 0.2091], ["N", "4e", 0.0276, 0.248, 0.9779], ["N", "4e", 0.0342, 0.6509, 0.1497], ["N", "4e", 0.2079, 0.1468, 0.4741], ["S", "4e", 0.3582, 0.5454, 0.8629]]}}, "values": {"formation_energy_eV_per_atom": -0.303, "energy_above_hull_meV_per_atom": 177, "cohesive_energy_eV_per_atom": 4.64, "band_gap_eV": 3.81, "gap_is_direct": true, "least_direct_gap_eV": 3.81, "density_g_per_cm3": 1.63, "volume_Å3_per_atom": 9.78, "magnetic_order": "none", "covalent_groups_of_non_metals_per_formula_unit": {"C5H7N3O2S": 1}, "dimensions_of_bonding": 0, "is_polar": false, "nearest_neighbours_Å": {"H–O": 1.01, "H–N": 1.03, "C–H": 1.09, "C–O": 1.21, "C–N": 1.31, "C–S": 1.67}, "neighbours": {"C1": "2 O at 1.21 and 1.32 Å (125° apart) and 1 C at 1.51 Å", "C2": "2 N at 1.31 and 1.37 Å and 1 C at 1.47 Å", "C3": "2 H at 1.09 Å (108° apart), 1 N at 1.44 Å and 1 C at 1.51 Å (N–C–C 114°)", "C4": "2 N at 1.34 and 1.38 Å (104° apart) and 1 S at 1.67 Å", "C5": "3 H at 1.09 Å and 1 C at 1.47 Å", "H1": "1 O at 1.01 Å, facing 1 N at 1.68 Å (O–H···N 168°)", "H2, H3, H5, H6 and H7": "1 C at 1.09 Å", "H4": "1 N at 1.03 Å, facing 1 S at 2.19 Å (N–H···S 174°)", "O1": "1 H at 1.01 Å and 1 C at 1.32 Å", "O2": "1 C at 1.21 Å", "N1": "1 C at 1.31 Å and 1 N at 1.36 Å (C–N–N 106°)", "N2": "3 C (1 at 1.37, 1 at 1.38 and 1 at 1.44 Å)", "N3": "1 H at 1.03 Å, 1 C at 1.34 Å and 1 N at 1.36 Å (C–N–N 113°)", "S": "1 C at 1.67 Å"}, "lowest_mixture_of_other_formulas": [{"formula": "NH4CH2O2N", "space_group": "Ibam", "share_of_atoms": 0.48, "formation_energy_eV_per_atom": -0.731, "structure_is_from": "the Materials Project"}, {"formula": "C", "share_of_atoms": 0.234}, {"formula": "(NH4)2S5", "space_group": "P2_1/c", "share_of_atoms": 0.149, "formation_energy_eV_per_atom": -0.3, "structure_is_from": "the Materials Project"}, {"formula": "(NH4)2SO4", "space_group": "Pna2_1", "share_of_atoms": 0.089, "formation_energy_eV_per_atom": -0.92, "structure_is_from": "the Materials Project"}, {"formula": "N2", "space_group": "P4_2/mnm", "share_of_atoms": 0.048, "formation_energy_eV_per_atom": -0.047, "structure_is_from": "the Materials Project"}], "energy_above_that_mixture_meV_per_atom": 177}, "measured": ["The calculation began from the structure of COD 2215813 (doi:10.1107/S1600536807051185).", "Measured: volume 10.54 Å³/atom (291 K, diffraction).", "Measured: volume 10.78 Å³/atom (293 K, diffraction)."], "notes_on_the_results": {"notes": ["DFT reaches this structure both by itself and after a learned potential has taken the relaxation's first steps. No distortion of lower symmetry was looked for, except any that an order of spins or orbitals brings, so the crystal may be unstable against one.", "Its volume ends 7% smaller than in the measured structure from which it began. The calculation leaves out thermal and zero-point expansion.", "The strongest bonds, judged by their lengths, form separate C₅H₇O₂N₃S groups, and the shortest contact between those is H–N at 1.68 Å. Between atoms other than H it is O–N at 2.68 Å.", "The relaxed crystal is itself among the listed phases, and the Materials Project or the COD lists a sample in its space group.", "No moments survive from a start with parallel spins.", "The band gap is direct, at Γ."]}, "run_times": {"relaxation_and_ground_state": ["The learned potential PET-MAD, first guess at the structure, which DFT may not use (72 atoms): 25 s on 4 vCPUs (Intel Xeon).", "r²SCAN+rVV10 single point, 2 runs (72 atoms, 16 k-points, spin-polarised): 14 to 15 s each on 16 vCPUs (AMD EPYC).", "r²SCAN+rVV10 relaxation, 5 runs (72 atoms): from 11 s (16 k-points, 2 steps) to 37 s (16 k-points, 17 steps) on 16 vCPUs (AMD EPYC), summing to 1.7 min.", "r²SCAN+rVV10 single point with band energies, 2 runs (72 atoms, 16 k-points): 12 s (bands at 5 k-points) and 24 s (bands at 44 k-points) on 16 vCPUs (AMD EPYC).", "Together these used 46 vCPU-minutes."]}}